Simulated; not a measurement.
{"formula": "Sr2YAsO6", "space_group": "R-3", "property": "electric field gradients and quadrupole couplings", "method": {"name": "r²SCAN", "program": "dft", "known_error": "In our tests on 74 crystals, 83 quadrupole couplings of various elements lay typically 10% from the measured ones, and within 25% four times in five, though small ones can be far off."}, "notes": ["The gradients are for atoms at rest. Vzz is the tensor's principal value of largest size. A coupling is the size of eQVzz/h, for the isotope's tabulated quadrupole moment Q (Stone, IAEA, INDC(NDS)-0833, 2021).", "The remaining notes are on the crystal's structure and ground state.", "The gap in r²SCAN is typically 20 to 30% too narrow, by our tests."], "values": {"sites": {"Sr": {"Vzz_1e21_V_per_m2": 2.1, "asymmetry": 0.0, "isotope": "87Sr", "quadrupole_coupling_size_MHz": 15.5, "highest_NQR_line_MHz": 2.59}, "Y": {"Vzz_1e21_V_per_m2": 1.41, "asymmetry": 0.0}, "As": {"Vzz_1e21_V_per_m2": 0.094, "asymmetry": 0.0, "Vzz_axis": "along c", "isotope": "75As", "quadrupole_coupling_size_MHz": 0.71, "highest_NQR_line_MHz": 0.355}, "O": {"Vzz_1e21_V_per_m2": 8.91, "asymmetry": 0.1, "isotope": "17O", "quadrupole_coupling_size_MHz": 5.51, "highest_NQR_line_MHz": 1.65}}}, "structure": {"cell": {"a": 5.697, "c": 13.804}, "sites": [["Sr", "6c", 0, 0, 0.2516], ["Y", "3a", 0, 0, 0], ["As", "3b", 0, 0, 0.5], ["O", "18f", 0.0321, 0.4723, 0.2434]], "relaxed_in": "r²SCAN", "starting_structure": "a calculated one from the Alexandria database"}, "ground_state": {"method": "r²SCAN", "program": "dft", "energy_above_hull_meV_per_atom": 60, "magnetic_order": "none"}, "notes_on_the_results": {"notes": ["By Löwdin's projections, As's p orbital along the axis of Vzz holds 0.67 electrons, and the two across it 0.67 each on average. These counts move charge from anions to cations, so they compare only between sites with like neighbours, and to about 0.03 electron. In our tests an imbalance of under 0.2 electron followed the gradient poorly."]}, "run_times": {"this_property": ["r²SCAN single point with electric field gradients (10 atoms, 7×7×7 k-mesh): 11 s on 4 vCPUs (AMD EPYC).", "r²SCAN single point (10 atoms, 7×7×7 k-mesh): 12 s on 4 vCPUs (AMD EPYC).", "Together these used 92 vCPU-seconds."]}}